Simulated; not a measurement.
{"formula": "TlInGa2F8", "space_group": "P-3m1", "property": "relaxed structure and formation energy", "method": {"name": "r²SCAN", "program": "our DFT code", "known_error": "On oxides and halides in our tests, it missed measured formation enthalpies by 0.07 eV per atom and volumes by 1% on average. Its competing phases and elements may have used any of our builds. Put on one zero, their energies agreed within 0.13 meV per atom in nine of ten, but about one magnetic run in fifty ended in another state."}, "notes": ["The values with spin–orbit coupling rest on a further run, with no atom moved. All the others leave it out. In our tests on six compounds, our DFT code and VASP differed by 0.01 eV per atom on average in the coupling's effect on the formation energy.", "The hull is built from a list of measured and predicted phases of these elements, in the same method. Most of those were relaxed by a learned potential and then loosely by DFT, which in a few left the potential's cell as it was.", "Without spin–orbit coupling, which lowers free atoms of Tl, Pb, Bi and Po, the cohesive energy is too high.", "A label such as F1 counts that element's sites, in the structure's order.", "The formation energy is relative to hcp Tl, tetragonal In, α-Ga and F₂ molecules.", "Our list of phases has no other structure of this formula, so none was compared.", "Without spin–orbit coupling, the gap in r²SCAN of a halide of Tl or Pb is typically about 10% too narrow."], "structure": {"cell": {"a": 6.014, "c": 8.5}, "sites": [["Tl", "1a", 0, 0, 0], ["In", "1b", 0, 0, 0.5], ["Ga", "2d", "1/3", "2/3", 0.1911], ["F", "2d", "1/3", "2/3", 0.9829], ["F", "6i", 0.1724, 0.8276, 0.2614]], "relaxed_in": "r²SCAN", "before_relaxation": {"source": "a calculated one from the Alexandria database", "space_group": "P-3", "cell": {"a": 5.754, "c": 9.027}, "sites": [["Tl", "1a", 0, 0, 0], ["In", "1b", 0, 0, 0.5], ["Ga", "2d", "1/3", "2/3", 0.21], ["F", "2d", "1/3", "2/3", 0.0108], ["F", "6g", 0.0779, 0.3417, 0.2742]]}}, "values": {"formation_energy_eV_per_atom": -2.449, "energy_above_hull_meV_per_atom": 150, "cohesive_energy_eV_per_atom": 3.88, "band_gap_eV": 3.65, "gap_is_direct": false, "least_direct_gap_eV": 3.68, "density_g_per_cm3": 3.81, "volume_Å3_per_atom": 22.19, "magnetic_order": "none", "formation_energy_with_spin_orbit_eV_per_atom": -2.43, "band_gap_with_spin_orbit_eV": 3.56, "least_direct_gap_with_spin_orbit_eV": 3.59, "dimensions_of_bonding": 3, "is_polar": false, "nearest_neighbours_Å": {"Ga–F": 1.77, "In–F": 2.71, "Tl–F": 2.86}, "neighbours": {"Tl": "6 F at 2.86 Å", "In": "6 F at 2.71 Å", "Ga": "4 F (1 at 1.77 and 3 at 1.78 Å) [GaF₄ tetrahedron]", "F1": "1 Ga at 1.77 Å", "F2": "1 Ga at 1.78 Å, 1 In at 2.71 Å and 1 Tl at 2.86 Å"}, "shortest_distances_of_other_pairs_Å": {"Tl–Ga": 3.83}, "lowest_mixture_of_other_formulas": [{"formula": "InGaF4", "space_group": "C2/c", "share_of_atoms": 0.5, "formation_energy_eV_per_atom": -2.561, "structure_is_from": "OQMD"}, {"formula": "TlGaF4", "space_group": "C2/c", "share_of_atoms": 0.5, "formation_energy_eV_per_atom": -2.636, "structure_is_by_analogy": true}], "energy_above_that_mixture_meV_per_atom": 150}, "notes_on_the_results": {"notes": ["DFT reaches this structure both by itself and after a learned potential has taken the relaxation's first steps. No distortion of lower symmetry was looked for, except any that an order of spins or orbitals brings, so the crystal may be unstable against one.", "The crystal's relaxation began in space group P-3 with 12 atoms in the primitive cell, and ended within 0.03 Å of the higher symmetry of space group P-3m1.", "Through its 6 F, Tl shares faces with 2 In, and corners with 6 Ga. Through its 6 F, In shares faces with 2 Tl, and corners with 6 Ga. Through its 4 F, Ga shares corners with 3 Tl and 3 In.", "No moments survive from a start with parallel spins.", "The band gap is indirect, from K to M. The least direct gap lies at M."]}, "run_times": {"relaxation_and_ground_state": ["The learned potential PET-MAD, first guess at the structure, which DFT may not use (12 atoms): 22 s on 4 vCPUs (AMD EPYC).", "Our DFT code, r²SCAN single point, 3 runs (12 atoms): from 9 s (24 k-points) to 14 s (48 k-points, spin-polarised) on 4 vCPUs (Intel Xeon), summing to 36 s.", "Our DFT code, r²SCAN relaxation, 2 runs (12 atoms): 20 s (36 k-points, 7 steps) and 22 s (24 k-points, 8 steps) on 4 vCPUs (Intel Xeon).", "Our DFT code, r²SCAN relaxation (12 atoms, 144 k-points, 2 steps): 7 s on 16 vCPUs (Intel Xeon).", "Our DFT code, r²SCAN single point with band energies, 2 runs (12 atoms, 36 k-points): 11 s (bands at 14 k-points) and 17 s (bands at 39 k-points) on 4 vCPUs (Intel Xeon).", "Our DFT code, r²SCAN+SOC single point with band energies (12 atoms, 24 k-points, bands at 11 k-points): 5 s on 16 vCPUs (Intel Xeon).", "Together these used 12 vCPU-minutes."]}}